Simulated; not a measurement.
{"formula": "Bi2(SO4)3", "space_group": "R-3", "property": "vacancy", "of": {"defect": "Bi vacancy", "charge": 0}, "method": {"name": "r²SCAN supercell, relaxed in a fixed cell", "program": "dft", "known_error": "In 25 pure metals the vacancy's energy was 0.3 eV from the measured one on average and up to 1.1 eV off, and five vacancies other than O's in compounds with a gap were 0.2 to 1.1 eV too low; no alloy or metallic compound was checked, and of magnetic compounds only two oxides, whose O vacancies were 0.3 and 0.9 eV too high."}, "notes": ["Only the neutral defect was calculated, though in a crystal with a gap a charged one may cost less.", "An element's sites are numbered in the order in which the structure lists them.", "The values leave out spin–orbit coupling.", "The remaining notes are on the crystal's structure and ground state.", "With spin–orbit coupling a gap in r²SCAN is usually too narrow, so it needn't be nearer the real one than the gap without."], "values": {"formation_energy_with_its_atom_put_in_its_element_eV": null, "element_as": null, "change_of_net_moment_muB": null}, "structure": {"cell": {"a": 9.114, "c": 24.011}, "sites": [["Bi", "6c", 0, 0, 0.1417], ["Bi", "6c", 0, 0, 0.3501], ["S", "18f", 0.0068, 0.2849, 0.7489], ["O", "18f", 0.006, 0.787, 0.1949], ["O", "18f", 0.0263, 0.2213, 0.0848], ["O", "18f", 0.0662, 0.4971, 0.0619], ["O", "18f", 0.091, 0.2215, 0.7105]], "relaxed_in": "r²SCAN", "starting_structure": "a calculated one from the Alexandria database"}, "ground_state": {"method": "r²SCAN", "program": "dft", "energy_above_hull_meV_per_atom": 25, "magnetic_order": "none"}, "notes_on_the_results": {"notes": ["Its energy isn't settled. Of the 105 atoms over 5.0 Å away, it moves 13 by more than the 0.5 Å that is allowed. The largest such move is O's 0.98 Å, so the supercell may be too small for it, or the crystal unstable. With the atom put back, the supercell doesn't return to the crystal's state, but stays 3.95 eV above it. In a supercell of 136 atoms that repeats every 13.2 Å, the calculation gave 7.86 eV for the vacancy on Bi1, against rhombohedral Bi (space group R-3m). Relaxed again without the vacancy, the supercell stays 3.95 eV above the undistorted crystal, so the vacancy is set against the undistorted one, with only 0.05 eV taken off for that. The cell's net moment changed by 1.00 μB. A lone vacancy's energy in this crystal may be very different, so nothing here counts as a value. A learned potential (PET-OMat) gave DFT its first guess. 12 further starting structures for DFT had a new bond between two of the vacancy's anions, or one anion moved into the empty site. One of the second kind gave the lowest form.", "The remaining notes are on the crystal's structure and ground state.", "The crystal lies 25 meV per atom above another structure of this formula, one from the Materials Project in space group C2/c.", "Without spin–orbit coupling, a wide gap in r²SCAN of an oxide of Bi is typically within about 10% of the measured edge of absorption."]}, "run_times": {"this_property": ["The learned potential PET-OMat, relaxations of a supercell with a vacancy (135 atoms, 2 defect positions): 7.8 min on 16 vCPUs (AMD EPYC).", "r²SCAN relaxation in a fixed cell, 33 runs (4 k-points): from 55 s (135 atoms, spin-polarised, 8 steps) to 5.8 min (135 atoms, 34 steps) on 16 vCPUs (AMD EPYC), summing to 2.0 h.", "r²SCAN single point, 42 runs: from 43 s (135 atoms, 4 k-points, spin-polarised) to 2.5 min (135 atoms, 2×2×2 k-mesh, spin-polarised) on 16 vCPUs, summing to 56 min.", "r²SCAN single point (34 atoms, 32 k-points): 19 s on 4 vCPUs (AMD EPYC).", "Together these used 50 vCPU-hours.", "Its runs, timed or not, include those on the perfect crystal, but not any shared ones behind its element's energy."]}}